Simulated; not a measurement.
{"material": "amorphous SiO₂/largely crystalline HfO₂ with an oxide layer of 75% Sm and 25% Al", "family": "dipole layers between amorphous silica and largely crystalline hafnia", "design": {"dopant": "Sm", "codopant": "Al", "share": 25}, "added_cations_1e14_per_cm2": {"Al": 1.81, "Sm": 5.44}, "method": "Learned potentials made this structure. NEP89 quenched the two films, and PET-MAD relaxed them, and then, with every mass set to 25 u, melted the middle of the stack at 5000 K, held it at 3200 K for 4.5 ps, cooled it to 1400 K in 9 ps and then to 100 K, and relaxed it. r²SCAN in our DFT code at 500 eV (PAW, Γ point, dipole correction) then relaxed it for up to 12 steps, towards 0.12 eV/Å. Atoms tagged 0 stayed where the potentials put them, and those tagged 2 moved as one body. The undoped stacks' and crystalline oxides' values were calculated beforehand in our DFT code, with the same PAW files. A threshold shift is the vacuum step of a blank, which is the same stack with a layer of HfO₂, less this stack's. The learned potential is poor for open 4f shells, so it melted Y in place of Sm, and only the DFT relaxation tells the two apart. There Sm is trivalent, with its 4f electrons held in the core, so their levels are left out of the gap.", "check_against_measurements": "This method missed its check: for six elements, differences between mean shifts were 0.32 V off, where 0.25 was allowed and predicting no change gives 0.44. That supports a large change's direction, and not its size. The other quantities are unchecked. Measured with Al alone, in other stacks: +40 mV for each 10¹⁴/cm² (Suarez-Segovia et al., IEEE Electron Device Letters), and +0.12 V for 0.56 nm of its oxide (Zheng et al., IEEE Transactions on Electron Devices, 2022). No measured shift was compared for Sm.", "limits": "There is no silicon channel, gate metal or fixed charge, and the layer was put at the interface by hand. The potentials have no explicit long-range electrostatics. PET-MAD's energies favour large dipoles more than r²SCAN's do, so it probably exaggerates differences between layers. The slab's free faces can set its gap. The melt's height is fixed by an assumed volume for each oxide, which the added thickness mostly repeats.", "note": "This is one small glass. Its step scatters from glass to glass by 0.6 to 1.2 V, depending on the layer, so only the mean of many is a prediction. A state's shares are as our DFT code divides it among the atoms, and another division would give other shares.", "caution": "Some of these results are doubtful; see the notes after them.", "zero_of_the_shifts": "The blank only adds HfO₂ to HfO₂, which should shift nothing, yet its vacuum step lies 0.26 ± 0.05 V from that of the stack with no layer, for an unknown cause. So the zero of these shifts is unsure by about that much, and those from the blank were mostly more negative than the measured ones.", "threshold_shift_of_all_cells_V": {"mean": -0.41, "standard_error": 0.08, "cells": 128, "mean_from_the_stack_with_no_layer": -0.145}, "r2SCAN": {"vacuum_step_hafnia_less_silica_eV": -0.978, "slab_gap_eV": 4.393, "highest_filled_state_shares": {"Si": 0.0, "O": 0.95, "Hf": 0.03, "Sm": 0.03, "Al": 0.0}, "lowest_empty_state_shares": {"Si": 0.02, "O": 0.45, "Hf": 0.48, "Sm": 0.05, "Al": 0.0}, "threshold_shift_V": -0.427, "largest_force_left_eV_per_angstrom": 1.207, "dopants": {"Al": {"effective_coordination_number": 3.88, "oxygen_bond_angstrom": 1.752, "share_of_its_oxygens_on_Si": 0.75, "share_of_its_oxygens_on_Hf": 0.25}, "Sm": {"effective_coordination_number": 5.38, "oxygen_bond_angstrom": 2.322, "share_of_its_oxygens_on_Si": 0.3, "share_of_its_oxygens_on_Hf": 0.65}}, "Si_O_Si_bridges": 43, "oxygens_on_one_Si": 10, "O_O_bonds": 0}, "structure_from_the_learned_potentials": {"cell_angstrom": [10.5, 10.5, 29.0], "elements": "Si O Si O O Si Si O Si O O O O Si O Si O O O O Si O Si O O Si Si Si O O O O Si O O Si O O O Si O O O Si O Si O O O O O O O Si Si O O O O O O O Si Si Si O Si O O Si O O O Hf O O O Hf Hf O Hf O O O O O O O O O O Hf O O O Hf O O O Hf O O O O O Hf O O O Hf O Hf O Hf Hf O Hf O O O O O Hf Hf O Hf Hf O O O Hf O Hf Hf O O Hf O O O Hf O Hf Hf O O Sm Sm O O O Sm O O Sm O O O Sm Sm Al Al O O", "tags": "00001100011011111111101000011110101011010100110101001100111000000000110012211121221212212221111111212211222122122122121112221111221221122122211111111111111111111111", "positions_angstrom": [[4.75, 7.036, 8.577], [2.42, 5.132, 5.831], [0.911, 1.338, 6.096], [9.968, 1.146, 5.327], [0.475, 10.082, 11.715], [7.255, 5.538, 9.281], [4.015, 5.354, 6.209], [6.361, 6.863, 8.787], [9.177, 10.267, 5.76], [10.338, 8.202, 9.866], [5.352, 2.054, 11.424], [8.077, 5.046, 7.93], [2.271, 3.606, 13.083], [4.186, 0.982, 10.855], [7.486, 6.617, 13.024], [0.369, 8.497, 11.391], [2.138, 4.1, 10.547], [9.744, 7.715, 12.265], [4.46, 0.888, 9.26], [2.208, 8.813, 9.211], [1.234, 4.621, 9.287], [4.184, 5.686, 7.818], [3.114, 8.581, 10.551], [8.884, 2.545, 8.042], [4.571, 6.675, 5.421], [6.017, 2.934, 6.184], [1.333, 4.062, 6.425], [6.694, 2.753, 10.647], [1.952, 8.038, 11.618], [7.481, 8.677, 14.746], [3.92, 9.87, 11.188], [9.097, 10.41, 7.4], [1.942, 2.96, 11.67], [2.568, 8.235, 5.44], [2.786, 1.649, 11.31], [8.727, 3.839, 7.069], [0.308, 2.403, 11.718], [7.0, 1.459, 9.66], [7.56, 3.459, 5.98], [8.758, 6.388, 12.033], [10.188, 4.301, 6.432], [6.417, 4.223, 9.886], [1.618, 2.688, 5.59], [0.97, 7.788, 8.793], [1.35, 6.228, 9.01], [9.985, 0.854, 11.482], [4.386, 8.223, 7.517], [8.825, 0.734, 12.549], [6.209, 0.022, 7.436], [9.723, 0.871, 9.875], [0.701, 8.116, 7.258], [10.209, 9.089, 5.24], [10.241, 4.224, 9.717], [2.723, 4.208, 14.537], [6.171, 10.5, 5.806], [0.667, 1.459, 7.696], [8.18, 6.121, 10.51], [3.941, 3.341, 15.104], [4.153, 7.417, 10.055], [5.818, 1.536, 5.345], [7.659, 10.104, 5.23], [1.819, 3.884, 7.946], [4.148, 8.184, 5.894], [5.887, 1.155, 8.546], [1.2, 8.951, 5.954], [4.926, 4.071, 5.792], [9.696, 1.158, 8.286], [5.078, 9.391, 5.305], [9.67, 5.109, 12.403], [7.375, 7.042, 14.6], [1.77, 10.483, 5.966], [5.759, 2.565, 7.755], [1.405, 7.652, 19.955], [4.283, 2.491, 23.345], [0.282, 9.494, 21.757], [6.675, 4.237, 20.081], [6.638, 0.565, 16.077], [5.259, 9.57, 19.554], [6.949, 7.741, 22.243], [1.356, 0.752, 20.127], [4.285, 5.989, 23.344], [3.14, 0.741, 23.767], [6.624, 7.729, 20.146], [5.582, 7.739, 23.715], [1.408, 5.745, 18.096], [0.285, 5.993, 21.757], [5.533, 9.493, 21.759], [9.448, 3.812, 16.939], [0.33, 4.24, 23.712], [8.059, 2.491, 21.954], [8.061, 5.991, 21.952], [2.779, 4.174, 18.458], [4.167, 7.746, 19.291], [0.346, 0.248, 14.747], [2.377, 0.982, 16.442], [5.317, 6.034, 19.572], [9.408, 0.952, 19.344], [9.167, 9.313, 18.074], [8.389, 4.241, 23.765], [0.097, 6.009, 19.703], [5.53, 2.492, 21.758], [3.141, 7.742, 23.766], [4.356, 10.218, 17.787], [9.399, 7.772, 20.093], [0.28, 2.49, 21.754], [9.534, 2.49, 23.342], [3.138, 4.242, 23.77], [1.643, 9.525, 18.238], [5.58, 4.24, 23.714], [9.537, 9.49, 23.345], [9.096, 1.116, 16.498], [9.534, 5.99, 23.342], [0.333, 0.742, 23.714], [8.045, 4.337, 18.229], [1.698, 4.241, 22.241], [2.811, 9.492, 21.955], [2.737, 0.792, 18.491], [5.533, 5.99, 21.757], [4.039, 2.52, 18.059], [1.117, 7.695, 16.359], [1.462, 4.268, 20.139], [8.391, 0.743, 23.769], [4.285, 9.491, 23.344], [6.948, 0.741, 22.244], [6.753, 6.018, 18.144], [0.047, 9.518, 19.573], [8.02, 7.72, 18.628], [6.948, 2.561, 18.113], [2.808, 2.492, 21.956], [2.812, 5.99, 21.955], [5.472, 2.482, 19.628], [5.581, 0.743, 23.716], [1.697, 0.74, 22.24], [2.413, 7.584, 17.938], [4.164, 4.334, 19.856], [8.06, 9.491, 21.961], [1.699, 7.741, 22.241], [6.666, 0.685, 19.925], [8.39, 7.738, 23.769], [0.332, 7.742, 23.713], [6.947, 4.241, 22.241], [9.384, 4.164, 19.739], [7.811, 0.586, 17.858], [0.061, 2.503, 19.736], [4.118, 10.234, 14.804], [8.029, 3.044, 11.463], [0.458, 2.113, 16.081], [4.568, 1.532, 15.93], [5.864, 6.786, 15.255], [1.385, 2.556, 18.2], [9.295, 6.188, 18.113], [2.073, 9.584, 15.328], [3.181, 5.753, 14.607], [1.356, 4.08, 15.456], [10.449, 5.778, 16.146], [3.698, 7.929, 16.362], [3.952, 5.625, 17.529], [4.122, 0.788, 20.028], [5.563, 9.096, 15.944], [8.67, 0.04, 14.582], [4.26, 6.309, 15.847], [9.566, 3.801, 11.27], [6.668, 9.203, 18.022], [8.528, 6.344, 15.443]]}, "structure_after_r2SCAN": {"cell_angstrom": [10.5, 10.5, 29.0], "elements": "Si O Si O O Si Si O Si O O O O Si O Si O O O O Si O Si O O Si Si Si O O O O Si O O Si O O O Si O O O Si O Si O O O O O O O Si Si O O O O O O O Si Si Si O Si O O Si O O O Hf O O O Hf Hf O Hf O O O O O O O O O O Hf O O O Hf O O O Hf O O O O O Hf O O O Hf O Hf O Hf Hf O Hf O O O O O Hf Hf O Hf Hf O O O Hf O Hf Hf O O Hf O O O Hf O Hf Hf O O Sm Sm O O O Sm O O Sm O O O Sm Sm Al Al O O", "tags": "00001100011011111111101000011110101011010100110101001100111000000000110012211121221212212221111111212211222122122122121112221111221221122122211111111111111111111111", "positions_angstrom": [[4.75, 7.036, 8.577], [2.42, 5.132, 5.831], [0.911, 1.338, 6.096], [9.968, 1.146, 5.327], [0.581, 10.103, 11.528], [7.274, 5.554, 9.273], [4.015, 5.354, 6.209], [6.361, 6.863, 8.787], [9.177, 10.267, 5.76], [10.344, 8.147, 9.879], [5.363, 2.061, 11.395], [8.077, 5.046, 7.93], [1.997, 3.418, 13.16], [4.2, 0.995, 10.845], [7.724, 6.481, 13.03], [0.438, 8.511, 11.36], [2.088, 4.07, 10.582], [9.821, 7.76, 12.284], [4.454, 0.893, 9.25], [2.195, 8.819, 9.234], [1.239, 4.621, 9.281], [4.184, 5.686, 7.818], [3.144, 8.594, 10.543], [8.884, 2.545, 8.042], [4.571, 6.675, 5.421], [6.017, 2.934, 6.184], [1.333, 4.062, 6.425], [6.712, 2.76, 10.644], [2.011, 8.05, 11.656], [8.239, 7.794, 15.319], [3.942, 9.879, 11.176], [9.097, 10.41, 7.4], [1.861, 2.888, 11.652], [2.568, 8.235, 5.44], [2.794, 1.641, 11.315], [8.727, 3.839, 7.069], [0.249, 2.33, 11.638], [7.003, 1.469, 9.652], [7.56, 3.459, 5.98], [8.909, 6.374, 11.95], [10.188, 4.301, 6.432], [6.454, 4.244, 9.906], [1.618, 2.688, 5.59], [0.97, 7.788, 8.793], [1.388, 6.231, 9.026], [9.963, 0.781, 11.424], [4.386, 8.223, 7.517], [8.814, 0.487, 12.464], [6.209, 0.022, 7.436], [9.651, 0.833, 9.844], [0.701, 8.116, 7.258], [10.209, 9.089, 5.24], [10.237, 4.204, 9.638], [3.121, 3.945, 14.291], [6.171, 10.5, 5.806], [0.667, 1.459, 7.696], [8.246, 6.151, 10.464], [4.383, 3.015, 14.312], [4.16, 7.42, 10.053], [5.818, 1.536, 5.345], [7.659, 10.104, 5.23], [1.819, 3.884, 7.946], [4.148, 8.184, 5.894], [5.887, 1.155, 8.546], [1.2, 8.951, 5.954], [4.926, 4.071, 5.792], [9.696, 1.158, 8.286], [5.078, 9.391, 5.305], [9.885, 5.123, 12.239], [7.71, 6.32, 14.685], [1.77, 10.483, 5.966], [5.759, 2.565, 7.755], [1.641, 7.517, 19.52], [4.502, 2.302, 22.864], [0.502, 9.306, 21.276], [6.912, 4.046, 19.557], [7.111, 0.178, 15.642], [5.535, 9.354, 19.141], [7.168, 7.552, 21.762], [1.605, 0.555, 19.653], [4.504, 5.801, 22.863], [3.359, 0.553, 23.286], [6.848, 7.522, 19.683], [5.801, 7.551, 23.234], [1.743, 5.627, 17.713], [0.504, 5.804, 21.276], [5.752, 9.305, 21.278], [10.091, 3.362, 17.103], [0.549, 4.052, 23.231], [8.278, 2.302, 21.473], [8.28, 5.802, 21.471], [3.016, 3.917, 17.928], [4.406, 7.524, 18.812], [0.738, -0.054, 14.226], [2.8, 0.669, 15.906], [5.547, 5.78, 19.087], [9.664, 0.773, 18.96], [9.484, 9.124, 17.643], [8.608, 4.052, 23.284], [0.342, 5.811, 19.261], [5.749, 2.303, 21.277], [3.36, 7.553, 23.285], [4.659, 9.92, 17.342], [9.642, 7.558, 19.652], [0.499, 2.301, 21.273], [9.754, 2.301, 22.86], [3.358, 4.053, 23.289], [1.882, 9.348, 17.764], [5.8, 4.051, 23.233], [9.756, 9.301, 22.864], [9.512, 0.833, 16.125], [9.753, 5.801, 22.861], [0.552, 0.553, 23.233], [8.32, 4.161, 17.824], [1.917, 4.052, 21.76], [3.03, 9.303, 21.474], [3.043, 0.561, 18.027], [5.752, 5.802, 21.276], [4.365, 2.278, 17.543], [1.363, 7.474, 15.881], [1.672, 4.048, 19.617], [8.61, 0.554, 23.288], [4.504, 9.303, 22.863], [7.167, 0.552, 21.762], [7.056, 5.854, 17.72], [0.323, 9.373, 19.148], [8.308, 7.541, 18.192], [7.25, 2.368, 17.612], [3.027, 2.303, 21.475], [3.031, 5.801, 21.474], [5.718, 2.292, 19.146], [5.8, 0.554, 23.235], [1.916, 0.552, 21.759], [2.643, 7.471, 17.557], [4.393, 4.071, 19.388], [8.279, 9.303, 21.48], [1.919, 7.552, 21.76], [6.921, 0.525, 19.484], [8.61, 7.55, 23.288], [0.551, 7.554, 23.232], [7.166, 4.052, 21.76], [9.548, 4.082, 19.459], [8.156, 0.399, 17.5], [0.282, 2.417, 19.142], [4.651, 9.873, 14.309], [8.057, 3.024, 11.464], [0.88, 1.808, 15.557], [5.049, 1.273, 15.439], [6.114, 6.325, 15.032], [1.774, 2.213, 17.767], [9.598, 6.001, 17.625], [2.511, 9.226, 14.69], [3.485, 5.499, 14.196], [2.16, 3.85, 15.643], [10.85, 5.494, 15.772], [3.931, 7.615, 15.951], [4.346, 5.291, 17.131], [4.385, 0.587, 19.56], [5.934, 8.694, 15.696], [9.09, -0.604, 14.419], [4.497, 5.994, 15.522], [9.581, 3.77, 11.187], [7.004, 9.08, 17.73], [8.581, 5.045, 15.238]]}, "notes_on_the_results": {"known_limit": "Where our DFT code holds a lanthanide's 4f shell in the core, it uses pslibrary's PAW files with an added f projector. That projector was set by agreement with VASP, so a repeat in VASP isn't wholly independent. "}, "run_times": ["melt and quench of 2 cells with the learned potential PET-MAD, 64 runs (164 atoms): 2,030 to 4,439 s each on 4 vCPUs (AMD EPYC, Intel Xeon).", "r²SCAN relaxation in our DFT code, 128 runs (164 atoms): 111 to 1,265 s each on 16 vCPUs (AMD EPYC, Intel Xeon).", "HSE06 single point in our DFT code, 4 runs (164 atoms): 467 to 897 s each on 16 vCPUs (AMD EPYC, Intel Xeon)."]}